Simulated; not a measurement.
{"step": "Al(CH3CH(CH2)CH3)3Br* + TaBr4* → Al(CH3CH(CH2)CH3)2Br* + Ta(CH3CH(CH2)CH3)Br4*", "abbreviations": {"CH3CH(CH2)CH3": "isobutyl, C4H9"}, "face": "Al₃Ta(110)", "about": "Part of a network of reactions for the thermal atomic layer deposition of Al3Ta on itself. The slab was cut from the crystal at rev-vdW-DF2's lattice (a = 3.846, c = 8.550 Å), and is 8.1 Å thick, with its lowest 57% of atoms held and Al outermost. In rev-vdW-DF2 it had the lowest surface energy of 23 endings of 9 low-index faces that aren't polar, each in its smallest cell, at chemical potentials midway between those of the film's equilibria with its two neighbouring solids. In rev-vdW-DF2's tests of this slab with Cl, CO and an adatom, a finer k-mesh than the energies' moved an energy of adsorption by up to 0.01 eV (0.7%), a wider cell (where the site was the same) by 0.01 eV (0.6%), and more held layers by 0.04 eV (2.3%), where the percentages are of those energies' mean size.", "method": "Plane-wave PAW DFT in our DFT code. rev-vdW-DF2 made the structures and vibrations, from starts that learned potentials proposed, and r²SCAN+rVV10, optB88-vdW and RPBE are single points on those structures. optB88-vdW is close kin to rev-vdW-DF2, so their agreement shows little, and RPBE has no dispersion, so it binds large fragments too weakly. A star marks what is adsorbed. Each fragment is alone in its cell on a clean face, where a film that grows is crowded and rough. Energies are electronic, with no zero-point energy unless they say so. The slab is Al88Ta24, with its lowest 64 atoms held, in a cell of 1.86 nm² by 32.5 Å, with a dipole correction. Its k-mesh is 2×2 shifted for structures and 3×3 shifted for energies, which are extrapolated from a Gaussian smearing of 0.2 eV. Each energy had a search for lower electronic states. rev-vdW-DF2's also tested for a magnet, and the other methods have spin only where it found one. Wavenumbers are with the slab held still, so by the reduced mass the stretch of a bond to one of its atoms is too low, by up to about half where that atom is much the lighter. Reactants and products are each at their lowest found, and apart, from runs that aren't among those timed here. Atoms count as bonded within 1.22 times the sum of their covalent radii plus 0.1 Å, and hollows of different stacking aren't told apart.", "search": "The learned potential PET-MAD began 18 scans and 40 guesses with the bonds half made, and refined the lowest, which it also tried at 24 other places. Another learned potential climbed from 32 copies of the lowest tops. DFT tried 4 of the lowest paths, and a lower one may exist. Moves between sites and conformers are taken to be faster than the step. One calculator jumped between all these structures, which is the likely cause of any warning on its trajectory's energy.", "known_errors": ["Against 15 barriers of small molecules on Ru, Rh, Ir and NiAl, derived from measurements (three are those of functionals that match molecular beams, one of them RPBE), the mean absolute error was 0.41 eV (46% of the mean size) in rev-vdW-DF2, 0.50 (55%) in r²SCAN+rVV10, 0.35 (39%) in optB88-vdW and 0.16 (18%) in RPBE. On average rev-vdW-DF2 put the 7 from the gas 0.56 eV (77%) too low, the 5 splittings on the surface 0.29 eV (31%) too low and the 3 recombinations 0.28 eV (22%) too high. In rev-vdW-DF2, 29 differences between them of over 0.2 eV (0.87 on average) were 58% off, and 86% had the right sign. So rev-vdW-DF2 missed our pass mark (0.2 eV and 25%, with differences under 50% off and 85% right in sign). RPBE met it. Trends between faces are barely tested. No measured case had a halogen, a precursor or a large ligand, or was on Mo or a silicide.", "In all 26 whole reactions that were checked against tabulated enthalpies (of metal halides, carbonyls and RuO₄), all four methods put the way from the gaseous precursor to the film too far uphill, by a mean 1.6 to 1.9 eV a molecule (47% to 57% of the mean size). Their spread doesn't show this error, and how it's shared among the steps is unknown.", "A random 162 steps were searched again on PET-MAD alone, about three times as hard and from another seed. In rev-vdW-DF2 its top was over 0.1 eV lower (about 14% of a typical barrier) in 24, and that much higher in 11. Only 10 of the lower ones were converged saddles that lead to the products, and those were at most 0.5 eV lower.", "As a test of the program alone, VASP made r²SCAN+rVV10 single points on the same structures for 1099 steps of smaller fragments without spin. Its barriers differed from our DFT code's by a mean 0.004 eV (0.6% of their mean size), and by at most 0.03."], "outcome": "The top is a saddle that was converged on DFT's forces, with a negative curvature along its mode. DFT relaxations from its two sides gave the structures before and after it. Those could stop at 0.05 eV/Å, so either may be a shelf and no true minimum.", "top_above_the_reactants_eV": {"rev-vdW-DF2": 1.77, "r²SCAN+rVV10": 1.86, "optB88-vdW": 1.72, "RPBE": 2.21, "range": "0.49 eV, 26% of their mean size (0.14 eV without RPBE)"}, "reaction_energy_eV": {"rev-vdW-DF2": 0.63, "r²SCAN+rVV10": 0.32, "optB88-vdW": 0.78, "RPBE": 0.9, "range": "0.58 eV, 88% of their mean size (0.46 eV without RPBE)", "signs": "agree"}, "rates": {"about": "By transition-state theory, at kT/h over the highest in free energy of the top and the two sides, with no tunnelling, diffusion or count of equivalent paths. Where two fragments meet, a constant is per site, and is to be multiplied by both coverages. The adsorbate's atoms vibrate harmonically on a rigid slab, with imaginary modes and those under 50 cm⁻¹ raised to that, which understates the entropy of what is loosely bound.", "°C": [200, 300, 400], "forward": {"rev-vdW-DF2_zero_point_change_to_the_top_eV": 0.05, "rev-vdW-DF2_prefactor_over_the_top_at_300_°C_per_s": "8.3e+11", "log10_rate_constant_per_s": {"rev-vdW-DF2": [-7.4, -4.1, -1.7], "r²SCAN+rVV10": [-8.4, -4.9, -2.4], "optB88-vdW": [-6.9, -3.6, -1.3], "RPBE": [-12.1, -7.9, -5.0], "range": [5.2, 4.3, 3.7], "range_without_RPBE": [1.5, 1.3, 1.1]}}, "backward": {"rev-vdW-DF2_zero_point_change_to_the_top_eV": -0.01, "rev-vdW-DF2_prefactor_over_the_top_at_300_°C_per_s": "8.8e+12", "log10_rate_constant_per_s": {"rev-vdW-DF2": [0.9, 3.0, 4.5], "r²SCAN+rVV10": [-3.4, -0.5, 1.5], "optB88-vdW": [2.9, 4.7, 5.9], "RPBE": [-0.9, 1.5, 3.2], "range": [6.3, 5.2, 4.4], "range_without_RPBE": [6.3, 5.2, 4.4]}}}, "in_rev-vdW-DF2": {"apart": {"Al(CH3CH(CH2)CH3)3Br*": "Br to 1 Al", "TaBr4*": "Ta to 4 Al and 1 Ta; Br to 1 Al (×4)", "Al(CH3CH(CH2)CH3)2Br*": "Al to 3 Al and 1 Ta; Br to 1 Al; C to 1 Al", "Ta(CH3CH(CH2)CH3)Br4*": "Ta to 4 Al and 1 Ta; Br to 1 Al (×4)"}, "along_the_path": {"before": {"eV_against_the_top_on_the_structures_mesh": -0.41, "parting_Al1–C3_Å": 2.38, "forming_C3–Ta42_Å": 4.2, "bonded": "Br to 1 Al (×3); C to 1 Al; Ta to 5 Al and 1 Ta; Br to 2 Al"}, "top": {"eV_against_the_top_on_the_structures_mesh": 0.0, "parting_Al1–C3_Å": 3.26, "forming_C3–Ta42_Å": 3.09, "bonded": "Br to 1 Al (×3); C to 1 Al; Ta to 4 Al and 1 Ta; Br to 2 Al"}, "after": {"eV_against_the_top_on_the_structures_mesh": -0.22, "parting_Al1–C3_Å": 4.13, "forming_C3–Ta42_Å": 2.51, "bonded": "C to 1 Al; Ta to 4 Al and 1 Ta; Br to 2 Al; Br to 1 Al (×2)"}}, "at_the_top": {"bonds_to_the_slab_Å": {"Br2–Al(s)": [2.85], "C3–Al(s)": [2.14], "Ta42–Al(s)": [2.75, 2.95, 3.06, 3.31], "Ta42–Ta(s)": [2.89], "Br43–Al(s)": [2.64, 2.99], "Br44–Al(s)": [2.53], "Br46–Al(s)": [2.43]}, "own_bonds_Å": {"Al1–Br2": 2.38, "C3–C6": 1.54, "C6–C8": 1.53, "C6–C12": 1.53, "Al1–C16": 1.97, "C16–C19": 1.54, "C19–C21": 1.53, "C19–C25": 1.53, "Al1–C29": 1.96, "C29–C32": 1.54, "C32–C34": 1.53, "C32–C38": 1.53, "Ta42–Br43": 2.79, "Ta42–Br44": 2.74, "Ta42–Br45": 2.63, "Ta42–Br46": 2.74}, "bader_charge_e": -2.43, "bader_charges_e": {"Al1": 2.17, "Br2": -0.8, "C3": -0.63, "C6": 0.07, "C8": 0.02, "C12": 0.0, "C16": -0.69, "C19": 0.08, "C21": 0.02, "C25": 0.01, "C29": -0.71, "C32": 0.09, "C34": 0.03, "C38": 0.02, "Ta42": 0.89, "Br43": -0.67, "Br44": -0.69, "Br45": -0.55, "Br46": -0.68}, "work_function_eV": {"clean": 4.01, "with_it": 4.3}, "d_band_centre_of_the_bonded_atoms_when_clean_eV": 0.47, "largest_move_of_a_slab_atom_Å": 0.31, "wavenumbers_cm-1": "45i 31 35 38 42 49 49 52 55 57 65 68 73 76 83 85 89 93 95 100 109 111 113 125 129 133 134 139 152 159 168 174 180 184 197 238 240 251 261 269 275 285 331 334 351 368 381 388 402 413 416 499 562 602 633 658 693 796 801 811 883 898 900 923 928 931 935 940 943 980 992 998 1001 1052 1057 1104 1139 1146 1146 1158 1162 1170 1185 1190 1277 1291 1295 1302 1307 1312 1337 1348 1350 1352 1366 1367 1371 1381 1382 1424 1426 1427 1433 1439 1441 1444 1446 1450 1450 1456 1457 2797 2812 2883 2884 2888 2899 2906 2911 2922 2926 2929 2932 2935 2939 2961 2969 2979 2988 2989 2993 2996 2997 3000 3004 3012 3020 3031", "structure_Å": "Al1 0.00 0.00 4.24; Br2 -0.23 -1.83 2.75; C3 -2.32 1.31 2.36; H4 -2.80 0.79 3.20; H5 -1.30 0.86 2.24; C6 -2.19 2.83 2.60; H7 -2.14 3.33 1.61; C8 -3.35 3.47 3.36; H9 -3.42 3.07 4.38; H10 -4.32 3.30 2.88; H11 -3.19 4.56 3.42; C12 -0.88 3.17 3.31; H13 -0.76 4.26 3.42; H14 -0.01 2.79 2.75; H15 -0.86 2.74 4.32; C16 1.65 1.02 3.94; H17 1.72 1.37 2.89; H18 1.58 1.93 4.56; C19 2.94 0.26 4.32; H20 3.17 -0.46 3.51; C21 4.12 1.24 4.43; H22 4.26 1.80 3.49; H23 3.92 1.98 5.23; H24 5.06 0.73 4.66; C25 2.78 -0.52 5.62; H26 2.00 -1.30 5.54; H27 2.50 0.15 6.45; H28 3.71 -1.04 5.91; C29 -1.23 0.01 5.77; H30 -1.99 0.79 5.58; H31 -0.65 0.38 6.64; C32 -1.93 -1.31 6.14; H33 -2.49 -1.66 5.25; C34 -2.94 -1.09 7.27; H35 -2.43 -0.73 8.18; H36 -3.70 -0.34 6.99; H37 -3.47 -2.02 7.52; C38 -0.92 -2.39 6.53; H39 -1.42 -3.33 6.81; H40 -0.23 -2.62 5.71; H41 -0.32 -2.06 7.40; Ta42 -5.16 0.27 1.67; Br43 -6.80 2.47 2.20; Br44 -4.12 -2.17 2.37; Br45 -4.99 0.50 4.29; Br46 -7.46 -0.97 2.49; Al(s) -0.43 -1.02 0.02; Al(s) -2.58 0.74 0.31; Ta(s) -4.99 -0.13 -1.19; Al(s) -4.69 2.47 0.08; Al(s) -5.15 -2.64 0.11; Al(s) -7.42 -1.00 0.06; Al(s) -6.92 4.05 0.09"}}, "notes": ["Whatever has over nine atoms other than H is in a wider cell than the rest. Each energy is taken against its own cell's clean slab."], "run_times": ["a search for a fragment's poses with the learned potential PET-MAD (153 atoms): 2,413 s on 16 vCPUs (Intel Xeon).", "a search for a step's saddles with the learned potential PET-MAD (158 atoms): 5,694 s on 16 vCPUs (Intel Xeon).", "rev-vdW-DF2 search for a saddle and its ends in our DFT code, with the learned potential PET-MAD choosing the steps, 2 runs (158 atoms): 8,373 to 36,350 s each on 16 vCPUs (Intel Xeon).", "rev-vdW-DF2 relaxation of a slab in our DFT code (112 atoms): 74 s on 16 vCPUs (AMD EPYC).", "rev-vdW-DF2 single point on a slab in our DFT code, with a search for lower electronic states, 2 runs (112 atoms): 92 to 650 s each on 16 vCPUs (AMD EPYC).", "r²SCAN+rVV10 single point on a slab in our DFT code, with a search for lower electronic states, 2 runs (112 to 158 atoms): 235 to 416 s each on 16 vCPUs (AMD EPYC).", "optB88-vdW single point on a slab in our DFT code, with a search for lower electronic states, 2 runs (112 to 158 atoms): 78 to 321 s each on 16 vCPUs (AMD EPYC, Intel Xeon).", "RPBE single point on a slab in our DFT code, with a search for lower electronic states, 2 runs (112 to 158 atoms): 94 to 163 s each on 16 vCPUs (AMD EPYC).", "searches for saddles and their ends with a learned potential, and not DFT (158 atoms): 37 s on one shared H100.", "rev-vdW-DF2 single point on a slab in our DFT code, with a search for lower electronic states (158 atoms): 440 s on 32 vCPUs (AMD EPYC).", "a run of our DFT code that needed more memory, 8 runs (158 atoms): 425 to 2,342 s each on 16 vCPUs (AMD EPYC, Intel Xeon).", "rev-vdW-DF2 force constants of an adsorbate by finite differences in our DFT code, 8 runs (158 atoms): 750 to 5,512 s each on 32 vCPUs (AMD EPYC, Intel Xeon)."]}